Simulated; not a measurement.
{"material": "amorphous Ti₀.₈Hf₀.₂O₂ on monolayer MoS₂", "family": "amorphous insulators on monolayer channels", "design": {"channel": "MoS2", "host": "Ti", "guest": "Hf", "share": 0.2, "nitrogen": 0}, "what": "one periodic stack of amorphous Ti₀.₈Hf₀.₂O₂ and monolayer MoS₂, with two interfaces", "formula": "Hf8Mo12Ti32H8O84S24", "method": "A stack is periodic, with one perfect trigonal prismatic sheet of 12 formula units between the two faces of a film of the insulator. The film was melted and quenched alone by the learned potential PET-MAD, with every mass set to 25 u, and four hydrogens on each face, which extra anions balance (two H₂O in an oxide). Restraints kept it within 21 Å, the anions apart, and each hydrogen on an anion near its face. That potential, with D3's dispersion, laid the sheet on the film and set the stack's height. Then r²SCAN+rVV10 relaxed its atoms for up to about eight steps at Γ, and r²SCAN at one other k-point lined up the sheet and the film's middle by the potentials at their atoms. The insulator's edges are medians over 6 cells of the glass alone, which PET-MAD quenched and r²SCAN relaxed. They are from PBE0 with 1/ε∞ of exact exchange, in one snapshot of PET-MAD's zero-point and 300 K vibrations. The sheet is cut from the 2H crystal, as r²SCAN+rVV10 relaxes that. Its edges are the free sheet's in HSE06, each moved as spin–orbit coupling moves r²SCAN's. The code is our DFT code, but for the crystal, the spin–orbit shifts and the glass's ε∞, which are VASP's.", "check_against_measurements": {"summary": "This method failed its check, against 20 barriers for holes by photoemission on MoS₂ and WS₂ of one or more layers. A change of insulator was 1.31 eV off (root mean square), where 0.5 was allowed and predicting no change gives 1.28. The values were 1.0 eV off, and the worst, one each of TiO₂ and ZnO, 2.5 eV. Three changes of channel on silica were 0.95 eV off, against 0.57. Six conduction edges by internal photoemission were from 0.4 eV too low to 1.4 eV too high. These figures are from before hydrogen was tethered to the anions in the melt. The channel's gap, which the barrier for electrons subtracts, is unchecked, as are the density, the permittivity and the bonds.", "properties": {}}, "caveats": ["The barriers rest on the dipoles of the film's faces, which the potential and the assumed amount of hydrogen set, and the standard errors leave that out. The potential feels no long-range field, and nothing keeps a film unpolarised. So a stack's barriers are for the film's middle, between faces whose own can differ by 2 eV. An insulator that is grown on a sheet may meet it quite differently, and its screening of the sheet's gap isn't included.", "A stack has a gap if r²SCAN gives it over 0.3 eV at its one k-point. The others are averaged in, and the mean is unsound if they are the majority.", "By our own rule, a cell is partly crystallised if its cations' strongest Bragg peak is over half a perfect crystal's. Glassy ones have 0.15 to 0.4 of it, and some lie between.", "The hybrid's gaps of these glasses can miss those of real films by about 2 eV either way. Silica's is 9.9 eV against a measured 8.9 (Afanas'ev and Stesmans, 2000).", "The quick quench leaves defects in some films, such as molecules of water, or silicon with under four anions."], "against_photoemission": "This very pair wasn't compared. In the check's TiO₂ on monolayer MoS₂, the barrier for holes is within 0.1 eV of one group's measured value. In the check's TiO₂ on multilayer MoS₂, the barrier for holes is 2.49 eV above one group's measured value. Those two groups' measurements conflict by about 2.5 eV, once the calculated change with thickness is allowed for. This design may miss by another amount.", "this_stack": {"electron_barrier_ev": 0.435, "hole_barrier_ev": 2.282, "r2scan_gap_at_one_k_point_ev": 1.641}, "mean_of_all_stacks": {"electron_barrier_ev": 0.654, "hole_barrier_ev": 2.063, "percent_with_a_gap": 100.0}, "partly_crystallised": false, "strongest_bragg_peak_of_the_cations": 0.209, "closest_pair_across_without_hydrogen": {"atoms": "S–O", "angstrom": 2.93}, "hydrogens_on_no_anion": 0, "oxygens_with_two_or_more_hydrogens": 1, "quench_ps": 13.8, "structure_from_learned_potential": {"lattice_angstrom": [[11.0, 0.0, 0.0], [-5.5, 9.526, 0.0], [0.0, 0.0, 25.931]], "sites_fractional": [["Mo", 0.1842, 0.6787, 0.0473], ["S", 0.8508, 0.3444, 0.9874], ["S", 0.8525, 0.3465, 0.1073], ["Mo", 0.3506, 0.0119, 0.048], ["S", 0.0189, 0.6795, 0.9872], ["S", 0.0185, 0.6792, 0.1071], ["Mo", 0.1841, 0.1787, 0.0474], ["S", 0.8521, 0.8463, 0.9876], ["S", 0.8519, 0.8455, 0.1075], ["Mo", 0.3506, 0.5115, 0.0473], ["S", 0.0176, 0.1783, 0.9876], ["S", 0.0184, 0.1799, 0.1074], ["Mo", 0.5181, 0.8453, 0.0475], ["S", 0.1843, 0.5123, 0.9872], ["S", 0.1841, 0.5122, 0.1071], ["Mo", 0.5173, 0.3464, 0.0483], ["S", 0.185, 0.0123, 0.9877], ["S", 0.1837, 0.0124, 0.1076], ["Mo", 0.6855, 0.6796, 0.0473], ["S", 0.3513, 0.3451, 0.9876], ["S", 0.3493, 0.3453, 0.1077], ["Mo", 0.8522, 0.0121, 0.0479], ["S", 0.5181, 0.6789, 0.9874], ["S", 0.5178, 0.6784, 0.1073], ["Mo", 0.6854, 0.179, 0.0479], ["S", 0.3514, 0.8461, 0.9879], ["S", 0.3508, 0.8449, 0.1075], ["Mo", 0.8531, 0.5125, 0.047], ["S", 0.5179, 0.1809, 0.9894], ["S", 0.5179, 0.1794, 0.1081], ["Mo", 0.0181, 0.8453, 0.0474], ["S", 0.6844, 0.5117, 0.9877], ["S", 0.6879, 0.5141, 0.1065], ["Mo", 0.0178, 0.3453, 0.0472], ["S", 0.6864, 0.0122, 0.9883], ["S", 0.6848, 0.0119, 0.1078], ["O", 0.0259, 0.5543, 0.583], ["O", 0.3535, 0.2219, 0.2779], ["O", 0.5665, 0.7132, 0.7696], ["O", 0.7051, 0.8286, 0.5922], ["Ti", 0.4907, 0.9269, 0.8439], ["O", 0.8228, 0.3671, 0.6478], ["O", 0.7225, 0.5882, 0.7804], ["O", 0.3381, 0.0446, 0.7274], ["Ti", 0.0815, 0.5185, 0.3723], ["Ti", 0.0396, 0.5527, 0.7381], ["Ti", 0.33, 0.4745, 0.6276], ["O", 0.1784, 0.7119, 0.3722], ["Hf", 0.7776, 0.1929, 0.7021], ["Ti", 0.4757, 0.1073, 0.4372], ["O", 0.9006, 0.26, 0.5402], ["O", 0.5322, 0.4422, 0.2109], ["O", 0.6711, 0.2043, 0.4632], ["O", 0.5772, 0.1555, 0.6576], ["O", 0.8471, 0.8725, 0.7827], ["O", 0.3386, 0.9627, 0.8333], ["O", 0.4868, 0.5065, 0.5944], ["O", 0.1295, 0.3979, 0.6218], ["O", 0.5488, 0.0494, 0.8984], ["O", 0.6703, 0.9675, 0.8222], ["O", 0.9857, 0.0301, 0.5639], ["Ti", 0.7851, 0.7515, 0.4182], ["Ti", 0.9629, 0.3558, 0.6031], ["O", 0.5777, 0.241, 0.5718], ["O", 0.2947, 0.8187, 0.5662], ["O", 0.8792, 0.7386, 0.5803], ["O", 0.7043, 0.7512, 0.6859], ["Ti", 0.639, 0.3421, 0.5099], ["Ti", 0.8983, 0.728, 0.7912], ["O", 0.996, 0.9463, 0.4497], ["O", 0.0829, 0.933, 0.7926], ["O", 0.4392, 0.1375, 0.3707], ["Hf", 0.5589, 0.7941, 0.6472], ["O", 0.0405, 0.2158, 0.4647], ["Hf", 0.798, 0.04, 0.5683], ["O", 0.1264, 0.1388, 0.3678], ["Ti", 0.2589, 0.8924, 0.505], ["Ti", 0.2573, 0.3051, 0.8034], ["O", 0.9669, 0.5288, 0.3119], ["O", 0.7309, 0.5437, 0.6694], ["Hf", 0.5857, 0.5581, 0.7237], ["Ti", 0.3314, 0.1845, 0.6813], ["Ti", 0.4719, 0.0429, 0.5954], ["O", 0.2912, 0.9434, 0.4355], ["Ti", 0.8007, 0.5049, 0.354], ["O", 0.5239, 0.7001, 0.5162], ["O", 0.8683, 0.0867, 0.7378], ["O", 0.7243, 0.4845, 0.5714], ["O", 0.4171, 0.7467, 0.8631], ["O", 0.9658, 0.6835, 0.7312], ["Ti", 0.658, 0.3643, 0.6361], ["O", 0.8414, 0.4527, 0.4958], ["O", 0.325, 0.209, 0.8342], ["O", 0.7433, 0.9985, 0.4927], ["Ti", 0.365, 0.6879, 0.5343], ["O", 0.3921, 0.4585, 0.7699], ["O", 0.2518, 0.2732, 0.5322], ["O", 0.7966, 0.7398, 0.4903], ["Ti", 0.3675, 0.5187, 0.3577], ["O", 0.0568, 0.1962, 0.8093], ["O", 0.3894, 0.8829, 0.6581], ["O", 0.4529, 0.5476, 0.296], ["O", 0.9577, 0.6732, 0.847], ["O", 0.2475, 0.2631, 0.6388], ["O", 0.4241, 0.8441, 0.7687], ["Ti", 0.9825, 0.8849, 0.5177], ["O", 0.6069, 0.6228, 0.4063], ["Ti", 0.3044, 0.1641, 0.3418], ["O", 0.4095, 0.6905, 0.3826], ["O", 0.1687, 0.9389, 0.3304], ["O", 0.0454, 0.7507, 0.5058], ["O", 0.1793, 0.9985, 0.5313], ["O", 0.6664, 0.418, 0.4043], ["O", 0.2374, 0.505, 0.5308], ["O", 0.1836, 0.4503, 0.3418], ["Ti", 0.2102, 0.378, 0.4819], ["O", 0.8725, 0.6892, 0.3752], ["Ti", 0.1897, 0.1406, 0.5779], ["O", 0.1698, 0.5878, 0.7853], ["O", 0.8911, 0.4184, 0.3923], ["O", 0.8613, 0.1627, 0.6325], ["Ti", 0.521, 0.4316, 0.4277], ["O", 0.4995, 0.3431, 0.6875], ["Ti", 0.2698, 0.0448, 0.7954], ["O", 0.5239, 0.9622, 0.4079], ["Ti", 0.475, 0.9875, 0.7227], ["O", 0.5905, 0.4838, 0.4962], ["O", 0.6755, 0.4586, 0.3018], ["O", 0.7876, 0.9142, 0.3952], ["Hf", 0.3668, 0.6342, 0.7991], ["O", 0.4143, 0.3607, 0.3607], ["O", 0.9929, 0.952, 0.6887], ["O", 0.4289, 0.5834, 0.6827], ["Hf", 0.6543, 0.6406, 0.5516], ["O", 0.4392, 0.0315, 0.5173], ["O", 0.2994, 0.7419, 0.4758], ["Ti", 0.2138, 0.739, 0.6329], ["O", 0.5911, 0.9711, 0.5911], ["Ti", 0.9893, 0.0865, 0.4124], ["O", 0.3172, 0.089, 0.6184], ["O", 0.1485, 0.6012, 0.6821], ["O", 0.3439, 0.443, 0.4349], ["O", 0.2119, 0.1784, 0.7407], ["O", 0.851, 0.1607, 0.4029], ["O", 0.2684, 0.4521, 0.8499], ["Ti", 0.3419, 0.7948, 0.4094], ["O", 0.0943, 0.798, 0.6397], ["Ti", 0.5006, 0.414, 0.2789], ["O", 0.1011, 0.462, 0.4415], ["Ti", 0.0059, 0.0367, 0.7493], ["O", 0.6192, 0.1356, 0.754], ["O", 0.3675, 0.6662, 0.6076], ["Hf", 0.898, 0.3145, 0.4598], ["O", 0.4616, 0.2513, 0.4666], ["Ti", 0.7003, 0.9031, 0.7647], ["Hf", 0.8993, 0.7535, 0.6624], ["Ti", 0.6997, 0.0035, 0.4278], ["O", 0.9191, 0.3663, 0.7399], ["Ti", 0.9205, 0.5972, 0.5453], ["O", 0.6304, 0.9507, 0.6988], ["H", 0.6181, 0.4853, 0.1914], ["H", 0.0721, 0.9066, 0.3394], ["H", 0.0075, 0.5946, 0.284], ["H", 0.1837, 0.8643, 0.3445], ["H", 0.5014, 0.1029, 0.9], ["H", 0.9925, 0.2303, 0.8028], ["H", 0.0527, 0.7329, 0.8588], ["H", 0.1991, 0.4418, 0.8748]]}, "structure_after_r2scan": {"lattice_angstrom": [[11.0, 0.0, 0.0], [-5.5, 9.526, 0.0], [0.0, 0.0, 25.931]], "sites_fractional": [["Mo", 0.2123, 0.7165, 0.0402], ["S", 0.8787, 0.383, 0.9799], ["S", 0.8793, 0.3832, 0.1004], ["Mo", 0.3788, 0.0499, 0.0404], ["S", 0.0456, 0.7165, 0.9798], ["S", 0.0459, 0.7168, 0.1003], ["Mo", 0.2126, 0.2168, 0.0401], ["S", 0.8789, 0.8835, 0.98], ["S", 0.8796, 0.8837, 0.1005], ["Mo", 0.3792, 0.55, 0.04], ["S", 0.0458, 0.2166, 0.9798], ["S", 0.0462, 0.217, 0.1004], ["Mo", 0.5458, 0.8834, 0.0402], ["S", 0.2122, 0.5498, 0.9797], ["S", 0.2124, 0.5498, 0.1003], ["Mo", 0.5452, 0.384, 0.0409], ["S", 0.2126, 0.05, 0.9798], ["S", 0.2121, 0.0501, 0.1004], ["Mo", 0.7124, 0.7172, 0.0404], ["S", 0.3795, 0.3834, 0.9799], ["S", 0.3778, 0.3834, 0.1006], ["Mo", 0.8793, 0.0501, 0.0404], ["S", 0.5463, 0.7169, 0.9799], ["S", 0.5453, 0.7165, 0.1004], ["Mo", 0.7125, 0.2166, 0.0403], ["S", 0.3783, 0.883, 0.9804], ["S", 0.3789, 0.8831, 0.1005], ["Mo", 0.8792, 0.5498, 0.0402], ["S", 0.5455, 0.2186, 0.9811], ["S", 0.5456, 0.2166, 0.1008], ["Mo", 0.0458, 0.8834, 0.0401], ["S", 0.712, 0.55, 0.9803], ["S", 0.7131, 0.5508, 0.1006], ["Mo", 0.0456, 0.3832, 0.0401], ["S", 0.7134, 0.0501, 0.9803], ["S", 0.7124, 0.0499, 0.1006], ["O", 0.022, 0.5484, 0.5873], ["O", 0.3502, 0.2104, 0.2813], ["O", 0.5589, 0.6994, 0.7724], ["O", 0.7053, 0.823, 0.5971], ["Ti", 0.4871, 0.9233, 0.8423], ["O", 0.8136, 0.3636, 0.6498], ["O", 0.718, 0.5793, 0.7817], ["O", 0.3284, 0.0363, 0.7279], ["Ti", 0.0722, 0.5047, 0.3786], ["Ti", 0.0282, 0.5451, 0.7498], ["Ti", 0.3204, 0.4664, 0.6287], ["O", 0.1672, 0.6981, 0.3779], ["Hf", 0.7627, 0.1859, 0.7056], ["Ti", 0.4652, 0.0935, 0.4455], ["O", 0.9008, 0.2536, 0.5447], ["O", 0.5347, 0.4328, 0.2124], ["O", 0.6585, 0.2021, 0.4718], ["O", 0.5735, 0.1491, 0.6604], ["O", 0.8424, 0.8642, 0.7804], ["O", 0.3289, 0.9493, 0.8308], ["O", 0.4786, 0.5006, 0.5945], ["O", 0.1197, 0.3961, 0.633], ["O", 0.5549, 0.0612, 0.8912], ["O", 0.6626, 0.951, 0.8207], ["O", 0.9764, 0.0207, 0.5654], ["Ti", 0.7587, 0.713, 0.4174], ["Ti", 0.956, 0.3494, 0.6081], ["O", 0.572, 0.2369, 0.5747], ["O", 0.2778, 0.7944, 0.567], ["O", 0.8711, 0.7315, 0.5778], ["O", 0.695, 0.751, 0.691], ["Ti", 0.6348, 0.3408, 0.5128], ["Ti", 0.8947, 0.7202, 0.7855], ["O", 0.0096, 0.9537, 0.4543], ["O", 0.0734, 0.9245, 0.7937], ["O", 0.4265, 0.1295, 0.379], ["Hf", 0.5488, 0.7863, 0.6479], ["O", 0.0262, 0.2057, 0.4635], ["Hf", 0.7915, 0.0341, 0.5718], ["O", 0.1138, 0.1247, 0.3671], ["Ti", 0.244, 0.8731, 0.5086], ["Ti", 0.2536, 0.2974, 0.8066], ["O", 0.9607, 0.512, 0.3171], ["O", 0.7174, 0.5454, 0.6664], ["Hf", 0.5786, 0.5499, 0.725], ["Ti", 0.3228, 0.1778, 0.6832], ["Ti", 0.4673, 0.0404, 0.5993], ["O", 0.2808, 0.929, 0.4396], ["Ti", 0.7878, 0.4781, 0.3577], ["O", 0.5187, 0.701, 0.5201], ["O", 0.8585, 0.082, 0.7394], ["O", 0.7195, 0.4808, 0.5723], ["O", 0.4108, 0.7463, 0.8655], ["O", 0.9462, 0.689, 0.724], ["Ti", 0.6516, 0.3632, 0.6371], ["O", 0.8386, 0.4427, 0.4989], ["O", 0.3193, 0.1979, 0.8358], ["O", 0.741, 0.9963, 0.4953], ["Ti", 0.3519, 0.6725, 0.538], ["O", 0.3898, 0.4456, 0.772], ["O", 0.2336, 0.2536, 0.5315], ["O", 0.7872, 0.7397, 0.4887], ["Ti", 0.3783, 0.5252, 0.362], ["O", 0.0517, 0.1878, 0.8117], ["O", 0.3782, 0.8774, 0.6582], ["O", 0.4485, 0.5354, 0.2986], ["O", 0.9885, 0.629, 0.8165], ["O", 0.2397, 0.2555, 0.6387], ["O", 0.4087, 0.8239, 0.7691], ["Ti", 0.9745, 0.8764, 0.5188], ["O", 0.5797, 0.5991, 0.4028], ["Ti", 0.2956, 0.1535, 0.3455], ["O", 0.4208, 0.7036, 0.382], ["O", 0.1648, 0.9263, 0.3325], ["O", 0.035, 0.738, 0.5051], ["O", 0.168, 0.9783, 0.5384], ["O", 0.6571, 0.4087, 0.4107], ["O", 0.2314, 0.4856, 0.5396], ["O", 0.1878, 0.4507, 0.3513], ["Ti", 0.194, 0.369, 0.4843], ["O", 0.8607, 0.6636, 0.3763], ["Ti", 0.1796, 0.1287, 0.5796], ["O", 0.1677, 0.5439, 0.7847], ["O", 0.8755, 0.3885, 0.395], ["O", 0.8492, 0.1562, 0.6363], ["Ti", 0.4972, 0.4017, 0.4309], ["O", 0.493, 0.3348, 0.6889], ["Ti", 0.2602, 0.0359, 0.7959], ["O", 0.5189, 0.9584, 0.4171], ["Ti", 0.4588, 0.9699, 0.7247], ["O", 0.5858, 0.4818, 0.4967], ["O", 0.6598, 0.4309, 0.3064], ["O", 0.7858, 0.8871, 0.3977], ["Hf", 0.3653, 0.6214, 0.8043], ["O", 0.3964, 0.3471, 0.3657], ["O", 0.9875, 0.9591, 0.687], ["O", 0.4233, 0.5722, 0.6839], ["Hf", 0.6474, 0.6349, 0.5521], ["O", 0.425, 0.0194, 0.5217], ["O", 0.2906, 0.7237, 0.4776], ["Ti", 0.1948, 0.7283, 0.6362], ["O", 0.5838, 0.963, 0.593], ["Ti", 0.9799, 0.0696, 0.4136], ["O", 0.3136, 0.0834, 0.6211], ["O", 0.1307, 0.6109, 0.6908], ["O", 0.3363, 0.4408, 0.4412], ["O", 0.2045, 0.1719, 0.7427], ["O", 0.824, 0.1285, 0.4053], ["O", 0.283, 0.4458, 0.8565], ["Ti", 0.3346, 0.7874, 0.4125], ["O", 0.0831, 0.7976, 0.6376], ["Ti", 0.4932, 0.3998, 0.2794], ["O", 0.0844, 0.4507, 0.4494], ["Ti", 0.9977, 0.034, 0.7499], ["O", 0.6026, 0.1178, 0.7577], ["O", 0.3562, 0.6574, 0.612], ["Hf", 0.8782, 0.2881, 0.4628], ["O", 0.4486, 0.2416, 0.4734], ["Ti", 0.6916, 0.8887, 0.7627], ["Hf", 0.8876, 0.7604, 0.6594], ["Ti", 0.686, 0.966, 0.43], ["O", 0.8986, 0.3639, 0.7433], ["Ti", 0.9166, 0.5877, 0.5468], ["O", 0.6173, 0.941, 0.7], ["H", 0.6179, 0.4667, 0.1913], ["H", 0.0661, 0.8968, 0.333], ["H", 0.007, 0.5863, 0.2922], ["H", 0.1695, 0.8513, 0.3515], ["H", 0.5242, 0.1294, 0.8911], ["H", 0.9865, 0.2225, 0.8105], ["H", 0.0706, 0.6714, 0.8383], ["H", 0.2286, 0.4385, 0.8867]]}, "definitions": "The barrier for holes is the channel's valence edge less the insulator's, and that for electrons is the insulator's conduction edge less the channel's. By our own rule, the glass's valence edge passes over one filled level for every 20 anions, which in oxides usually puts it 0.2 to 0.7 eV under the highest, and with nitrogen can put it further. Its conduction edge passes over up to as many empty levels that are spread over fewer than ten atoms.", "run_times": ["r²SCAN and HSE06 on the channel in our DFT code, 2 runs (3 to 12 atoms): 8 to 30 s each on 16 vCPUs (AMD EPYC, Intel Xeon).", "melt, quench and vibrations of the glass with PET-MAD, 6 runs (105 atoms): 1,801 to 2,863 s each on 4 vCPUs (AMD EPYC).", "r²SCAN relaxation of the glass in our DFT code, 6 runs (105 atoms): 238 to 705 s each on 16 vCPUs (AMD EPYC, Intel Xeon).", "levels of the glass in our DFT code, once with HSE06 and twice with dielectric-dependent PBE0, 6 runs (105 atoms): 349 to 1,155 s each on 16 vCPUs (AMD EPYC, Intel Xeon).", "melt and quench of the film with PET-MAD, 16 runs (132 atoms): 1,575 to 3,360 s each on 4 vCPUs (AMD EPYC).", "relaxation of the sheet on the film with PET-MAD and D3, 16 runs (168 atoms): 433 to 799 s each on 4 vCPUs (AMD EPYC).", "r²SCAN+rVV10 relaxation of the stack in our DFT code, 16 runs (168 atoms): 80 to 182 s each on 16 vCPUs (AMD EPYC, Intel Xeon)."]}